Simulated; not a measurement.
{"formula": "Al4SiC4", "space_group": "P6_3mc", "property": "point defect", "of": {"defect": "Mg on Al's site", "site": ["Al", "2b", "1/3", "2/3", 0.3035]}, "method": {"name": "DD-RSH-CAM supercell at one k-point, with the atoms held where r²SCAN left them after a search in PBEsol, and corrected for its size", "program": "VASP 6.6.1, with our DFT code for the band gap and the permittivities, and pydefect 0.10.1 for the correction", "known_error": "Four deep acceptors' levels were 0.4 to 1.2 eV deeper than measured."}, "notes": ["The exact exchange is cut off at 7.0 Å, the radius of a sphere of the supercell's volume, but the nearest images lie only 8.7 Å apart. A bond's or an ion's electrons spread over an Å or two, so they partly exchange with their own copies, which lowers the valence band, and can put a level in DD-RSH-CAM too high in the gap by perhaps 0.2 eV.", "The remaining notes are on the crystal's structure and ground state.", "The gap in r²SCAN is typically 20 to 30% too narrow, by our tests."], "caution": "Some of these results are doubtful; see the notes after them.", "structure": {"cell": {"a": 3.276, "c": 21.689}, "sites": [["Al", "2a", 0, 0, 0], ["Al", "2b", "1/3", "2/3", 0.0849], ["Al", "2b", "1/3", "2/3", 0.3035], ["Al", "2b", "1/3", "2/3", 0.8956], ["Si", "2a", 0, 0, 0.1858], ["C", "2a", 0, 0, 0.1], ["C", "2a", 0, 0, 0.3488], ["C", "2b", "1/3", "2/3", 0.2132], ["C", "2b", "1/3", "2/3", 0.9836]], "relaxed_in": "r²SCAN", "starting_structure": "a measured one from the Crystallography Open Database"}, "values": {"stable_charges": null, "transition_levels": null}, "ground_state": {"method": "r²SCAN", "program": "our DFT code", "energy_above_hull_meV_per_atom": 51, "magnetic_order": "none"}, "notes_on_the_results": {"notes": ["Charges from +1 to −1 were calculated, in a supercell of 126 atoms whose images lie 8.7 Å apart. There, at one mean-value k-point, away from Γ, VASP relaxed twelve defect structures with PBEsol, and then, with r²SCAN, the best at each charge that the defect held. A relaxation stops, often at its first step in the second functional, once it is predicted to gain under 4 meV more in the first or 8 meV in the second, and that gain is counted. One that runs out of steps may have up to 50 meV left. The size correction (after Kumagai and Oba) uses a static permittivity of 13.6 to 16.2 by axis. Of three sites it is on the one that is lowest at a charge of −1, by 1.92 and 2.02 eV in PBEsol. Its other charges were started only there, and on another site its levels may differ. Of the four sites that Al has, only three were calculated.", "VASP then ran DD-RSH-CAM on two of the defect's structures and on the perfect cell, with the atoms held. Those are the states that were stable in r²SCAN or might become so, and the hybrid hasn't tested any other charge. The valence-band top is the perfect cell's highest level, moved by r²SCAN's step from its k-point to the true top, and the gap of 2.1 eV is DD-RSH-CAM's by our DFT code. DD-RSH-CAM's share of exact exchange falls from 100% at short range to 14% at long range, which is the inverse of the crystal's electronic permittivity, and is half way between at 0.4 Å.", "Its levels in DD-RSH-CAM aren't settled, since the exact exchange reaches too far for a supercell of this shape.", "Counting from the valence-band top, the study from r²SCAN's energies, in HSE06's gap of 1.9 eV, has (0/−1) not settled.", "These further numbers aren't settled. A state at a charge of 0 isn't counted, since some of the charge is in a band. If it is counted, then by DD-RSH-CAM's own states, at 0 and −1, (0/−1) lies 0.29 eV above the valence-band top. The energy of so spread a hole depends on the cell. At its one k-point, the perfect crystal's highest filled level lies 0.08 eV below the valence-band top, and the hole gains up to 0.22 eV by exchange with itself.", "The remaining notes are on the crystal's structure and ground state.", "Learned potentials relaxed some other structures of this formula and put them higher, and DFT didn't calculate them, so one may still be lower."]}, "run_times": {"this_property": ["Our DFT code, r²SCAN DFPT permittivity and Born charges with their ground state (18 atoms, 128 k-points, further k-points of its own for the field's response): 15 s on 16 vCPUs (AMD EPYC).", "Our DFT code, RPA@r²SCAN dielectric matrix at one q-point with its ground state (18 atoms, 9 k-points, 841 empty bands, 150 eV screening cutoff): 30 s on 16 vCPUs (AMD EPYC).", "Our DFT code, DD-RSH-CAM single point (18 atoms, 128 k-points): 41 s on 16 vCPUs (AMD EPYC).", "Our DFT code, r²SCAN single point (18 atoms, 98 k-points): 9 s on 4 vCPUs (Intel Xeon).", "Our DFT code, HSE06 single point (18 atoms, 128 k-points): 42 s on 16 vCPUs (AMD EPYC).", "Our DFT code, r²SCAN single point with band energies (18 atoms, 162 k-points, bands at 4 k-points): 12 s on 4 vCPUs (AMD EPYC).", "Our DFT code, r²SCAN DFPT Γ-point phonons, permittivity and Born charges with their ground state (18 atoms, 128 k-points, further k-points of its own for the field's response): 30 s on 16 vCPUs (AMD EPYC).", "pydefect, finite-size charge corrections, 16 runs: 2 to 6 s each on 4 vCPUs (AMD EPYC), summing to 55 s.", "Its runs, timed or not, include those on the perfect crystal, and the semilocal search for the defect's structures."]}}